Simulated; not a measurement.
{"formula": "Sr3Cu4Ge4", "space_group": "Immm", "property": "relaxed structure and formation energy", "method": {"name": "r²SCAN", "program": "dft", "known_error": "On alloys and other crystals with few anions or none in our tests, it missed measured formation enthalpies by 0.05 eV per atom and volumes by 1.5% on average. Its competing phases and elements may have used any of our builds. Put on one zero, their energies agreed within 0.13 meV per atom in nine of ten, but about one magnetic run in fifty ended in another state."}, "notes": ["A learned potential took the relaxation's first steps, and DFT finished it. No distortion of lower symmetry was looked for, except any that an order of spins or orbitals brings, so the crystal may be unstable against one.", "The hull is built from a list of measured and predicted phases of these elements, in the same method. Most of those were relaxed by a learned potential and then loosely by DFT, which in a few left the potential's cell as it was.", "In our tests the cohesive energies of 22 transition metals missed by 0.4 eV per atom on average, and a compound carries its elements' errors in proportion.", "The states at the Fermi level are averaged over about 0.1 eV.", "A label such as Sr1 counts that element's sites, in the structure's order.", "The formation energy is relative to fcc Sr (ferromagnetic in r²SCAN, unlike the real metal; the moments lower that metal by about 8 meV per Sr atom), fcc Cu and diamond Ge.", "Our list of phases has no other structure of this formula, so none was compared."], "values": {"formation_energy_eV_per_atom": -0.438, "energy_above_hull_meV_per_atom": 30, "cohesive_energy_eV_per_atom": 3.75, "band_gap_eV": 0.0, "states_at_fermi_level_per_eV_per_atom": 0.4, "unenhanced_sommerfeld_coefficient_mJ_per_K2_per_mol_of_atoms": 0.95, "density_g_per_cm3": 5.84, "volume_Å3_per_atom": 20.86, "magnetic_order": "none", "dimensions_of_bonding": 3, "is_polar": false, "nearest_neighbours_Å": {"Cu–Ge": 2.43, "Sr–Cu": 3.22}, "neighbours": {"Sr1": "4 Cu at 3.26 Å and 8 Ge at 3.31 Å", "Sr2": "8 Cu (2 at 3.22, 2 at 3.28 and 4 at 3.32 Å) and 6 Ge (2 at 3.27 and 4 at 3.29 Å) [1 more Ge at 3.66 Å]", "Cu1": "4 Ge (2 at 2.48 and 2 at 2.51 Å), 4 Cu at 3.07 Å and 4 Sr (2 at 3.22 and 2 at 3.28 Å)", "Cu2": "3 Ge (2 at 2.43 and 1 at 2.46 Å) and 6 Sr (2 at 3.26 and 4 at 3.32 Å)", "Ge1": "2 Cu at 2.43 Å, 1 Ge at 2.51 Å and 6 Sr (2 at 3.27 and 4 at 3.31 Å)", "Ge2": "5 Cu (1 at 2.46, 2 at 2.48 and 2 at 2.51 Å) and 4 Sr at 3.29 Å [1 more Sr at 3.66 Å]"}, "lowest_mixture_of_other_formulas": [{"formula": "Sr2CuGe3", "space_group": "Fmmm", "share_of_atoms": 0.545, "formation_energy_eV_per_atom": -0.617, "structure_is_from": "Alexandria"}, {"formula": "Cu", "share_of_atoms": 0.273}, {"formula": "SrGe", "space_group": "Cmcm", "share_of_atoms": 0.182, "formation_energy_eV_per_atom": -0.721, "structure_is_from": "the Materials Project"}], "energy_above_that_mixture_meV_per_atom": 30}, "structure": {"cell": {"a": 4.28, "b": 4.39, "c": 24.426}, "sites": [["Sr", "2a", 0, 0, 0], ["Sr", "4j", 0.5, 0, 0.1508], ["Cu", "4i", 0, 0, 0.2493], ["Cu", "4j", 0.5, 0, 0.4012], ["Ge", "4i", 0, 0, 0.4486], ["Ge", "4j", 0.5, 0, 0.3006]], "relaxed_in": "r²SCAN", "before_relaxation": {"source": "a calculated one from the Open Quantum Materials Database", "space_group": "Immm", "cell": {"a": 4.314, "b": 4.397, "c": 24.665}, "sites": [["Sr", "2a", 0, 0, 0], ["Sr", "4j", 0.5, 0, 0.1506], ["Cu", "4i", 0, 0, 0.2496], ["Cu", "4j", 0.5, 0, 0.402], ["Ge", "4i", 0, 0, 0.4491], ["Ge", "4j", 0.5, 0, 0.3013]]}}, "notes_on_the_results": {"notes": ["The relaxed crystal is itself among the listed phases, one from OQMD.", "No lower state came from starting with parallel or opposed spins."]}, "run_times": {"relaxation_and_ground_state": ["The learned potential PET-MAD, first guess at the structure, which DFT may not use (11 atoms): 13 s on 4 vCPUs (Intel Xeon).", "r²SCAN single point, 10 runs (11 atoms): from 7 s (128 k-points, light settings) to 38 s (128 k-points, spin-polarised, light settings) on 4 vCPUs, summing to 3.1 min.", "r²SCAN single point, 2 runs (22 atoms, 100 k-points, spin-polarised, light settings): 20 to 21 s each on 16 vCPUs (AMD EPYC).", "r²SCAN relaxation (11 atoms, 200 k-points, 4 steps): 69 s on 4 vCPUs (Intel Xeon Platinum 8124M).", "r²SCAN single point with band energies (11 atoms, 200 k-points, bands at 171 k-points): 66 s on 4 vCPUs (Intel Xeon 6975P-C).", "Together these used 33 vCPU-minutes."]}}